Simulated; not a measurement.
{"formula": "Ca2IrO4", "space_group": "Cmmm", "property": "magnetic moments under pressure", "method": {"name": "r²SCAN, from cells of slightly less and more volume with the shape and atoms relaxed, at 0 K", "program": "dft", "known_error": "In our tests of r²SCAN on three strongly magnetic metals, the net moment's fall with pressure was within 12% of the measured one in two of them, but three times too small in YFe₂, and in 29 crystals whose d ln m/d ln V was 1 or more, another meta-GGA found no magnetic order in half, and typically differed by a factor of two in the rest."}, "notes": ["The values leave out spin–orbit coupling.", "The remaining notes are on the crystal's structure and ground state.", "Without a U, r²SCAN can turn an insulating oxide or halide with moments into a metal.", "The magnetic orders were compared without spin–orbit coupling, which is strong on Ir, and can change which is lowest.", "r²SCAN can give a metal moments that are too large, or that the real one lacks, and can choose the wrong order."], "caution": "Some of these results are doubtful; see the notes after them.", "values": {"log_moment_slope_with_log_volume": 0.07, "hydrostatic_bulk_modulus_GPa": 106}, "structure": {"cell": {"a": 6.773, "b": 9.112, "c": 3.244}, "sites": [["Ca", "4e", 0.25, 0.25, 0], ["Ir", "2c", 0.5, 0, 0.5], ["O", "4g", 0.3169, 0, 0], ["O", "4j", 0, 0.2758, 0.5]], "relaxed_in": "r²SCAN", "starting_structure": "a calculated one from the Open Quantum Materials Database"}, "ground_state": {"method": "r²SCAN", "program": "dft", "energy_above_hull_meV_per_atom": 37, "magnetic_order": "antiferromagnetic", "kind_of_order_is_decided_in_this_method": false}, "notes_on_the_results": {"notes": ["With 2% less and more volume (steps of 0.02 in ln V), and the shape and atoms relaxed, in the same magnetic order, the pressure changes by +2.21 and −2.04 GPa, which is a bulk modulus of 106 GPa. Each 1% of volume changes a by 0.47%, b by 0.32% and c by 0.21%.", "The integral of the spin density's size, which is 0.15 μB per atom, changes by −0.14% when squeezed and by +0.13% when stretched, so d ln m/d ln V is 0.07.", "Its elastic constants didn't settle whether the structure is mechanically stable, and these results are for it with its symmetry kept.", "The remaining notes are on the crystal's structure and ground state.", "The magnetic order is undecided, since the lowest states are too close to rank with confidence.", "Spin–orbit coupling takes the ground state's density of states at the Fermi level from 0.12 to 0.22 per eV per atom."]}, "run_times": {"this_property": ["r²SCAN relaxation in a fixed cell, 7 runs (14 atoms, 432 k-points, spin-polarised): from 22 s (2 steps) to 40 s (3 steps) on 16 vCPUs (AMD EPYC), summing to 3.6 min."]}}